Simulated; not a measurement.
{"formula": "ZnSb", "space_group": "Pbca", "property": "Mössbauer parameters", "of": {"nucleus": "121Sb"}, "method": {"name": "r²SCAN+rVV10", "program": "dft", "known_error": "In our tests its isomer shifts missed 16 measured ones by 0.5 mm/s on average, and its quadrupole couplings missed 83 measured ones of various elements, three of them Sb's, by 10% in the median."}, "notes": ["The parameters are for atoms at rest. Velocities are for the γ ray of 37.13 keV. The coupling is eQVzz, for the ground level's tabulated quadrupole moment Q of −543 mb (Stone, IAEA, INDC(NDS)-0833, 2021).", "The isomer shift is against InSb, from the density at the nucleus by a straight line that is fitted to the measured shifts of 16 sites. In our tests that line put InSb itself at +0.47 mm/s, and not at zero. How well it ranks similar crystals hasn't been tested.", "Spin–orbit coupling is left out, which can move the gradients at and beside Sb. In our tests it moved some heavy elements' by next to nothing, and Bi's in Bi₂Se₃ by over half.", "The remaining notes are on the crystal's structure and ground state.", "A crystal with this formula and space group has been made, but this one began from another, predicted structure, and needn't have the same arrangement of atoms.", "The ground state's two gaps alone don't show whether spin–orbit coupling has inverted the bands."], "caution": "The crystal's structure or ground state is in some doubt; see the notes after the results.", "structure": {"cell": {"a": 6.41, "b": 8.239, "c": 7.627}, "sites": [["Zn", "8c", 0.0938, 0.1114, 0.0921], ["Sb", "8c", 0.1519, 0.1097, 0.432]], "relaxed_in": "r²SCAN+rVV10", "starting_structure": "a calculated one from the Open Quantum Materials Database"}, "values": {"sites": {"Sb": {"isomer_shift_mm_per_s": 0.1, "quadrupole_coupling_mm_per_s": -12.18, "Vzz_1e21_V_per_m2": 27.8, "asymmetry": 0.6, "Vzz_axis": "towards a neighbouring Sb"}}}, "ground_state": {"method": "r²SCAN+rVV10", "program": "dft", "energy_above_hull_meV_per_atom": 0, "magnetic_order": "none"}, "notes_on_the_results": {"notes": ["By Löwdin's projections, Sb's valence shell holds 1.79 s and 4.03 p electrons, of which the p orbital along the axis of Vzz holds 1.06 electrons, and the two across it 1.48 each on average. These counts move charge from anions to cations, so they compare only between sites with like neighbours, and to about 0.03 electron. In our tests such counts followed large changes of a gradient, but not always those of about 10%. In a few test crystals an s electron was worth about −19 mm/s of shift, and a p electron +1.", "The remaining notes are on the crystal's structure and ground state.", "In r²SCAN+rVV10, a gap as narrow as this crystal's is often half the real one, or less."]}, "run_times": {"this_property": ["r²SCAN+rVV10 single point with electric field gradients (16 atoms, 96 k-points): 9 s on 16 vCPUs (AMD EPYC).", "r²SCAN+rVV10 single point (16 atoms, 96 k-points): 16 s on 16 vCPUs (AMD EPYC).", "Together these used 6.7 vCPU-minutes."]}}